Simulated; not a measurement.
{"formula": "Ga2O3", "space_group": "C2/m", "property": "a dopant's or impurity's charge states, levels and formation energy", "of": {"defect": "Ge on Ga's site", "site": ["Ga", "4i", 0.0905, 0, 0.2948]}, "series": ["Guests on Ga's site in Ga2O3 (C2/m)", "Ge on Ga's site in different crystals"], "results": {"r²SCAN": {"method": {"name": "r²SCAN supercell at one k-point, searched from several starting structures in PBEsol, corrected for its size, and set against HSE06's band edges, with the energies of the states that are stable or nearly so from a larger supercell of 160 atoms", "program": "VASP 6.6.1 for the supercells and the alignment of the band edges, and our DFT code for the host's permittivities, gap in HSE06 and competing phases, with our own scripts for the search, the relaxations and the size correction", "known_error": "As it's run here, 16 levels of single donors were 0.12 eV from measured ones on average, or 39% of their mean depth. It gave no value for 4 more, which may be the harder ones. The tests of the method as it's run here weren't blind: the calculation, and our rules for which values count, were refined after results on those cases had been seen, though nothing was fitted to them. With earlier builds and no larger supercell, a blind test missed our pass mark on 20 donors, whose depths were 0.15 eV from measured ones on average (75% of the mean depth). Formation energies were checked only for 8 interstitial 3d metals in Si, and were 0.43 eV (16%) from measured ones on average, and mostly too low.", "formation_energies": "They are VASP's, all lowered by 0.07 eV, which is our DFT code's difference from it on single points at a charge of +1, each with its own elements. That is because VASP's PAW files here are lighter."}, "values": {"host_band_gap_in_HSE06_eV": 4.2, "stable_charges": [1, 0], "transition_levels": [{"charges": "+1/0", "rests_on": "a hydrogen-like model with r²SCAN's band mass", "above_valence_band_eV": 4.17, "below_conduction_band_eV": 0.03, "kind": "shallow donor"}], "formation_energy_with_fermi_level_at_valence_band_top_eV": {"+1": -3.12, "0": 1.04}, "formation_energy_with_fermi_level_in_mid_gap_eV": -1.03, "growth_for_these_energies": {"favours_the_defect": "most", "chemical_potentials_from_elements_at_0_K_eV": {"Ge": 0.0, "Ga": -1.13}, "in_equilibrium_with": ["elemental Ge", "solid GeO₂ from the Materials Project"]}}, "bader_charges": {"method": "Bader's partition of r²SCAN's density in our DFT code, on VASP's structures and spins, in units of e. They are usually much smaller than formal charges.", "by_the_cell's_charge": {"+1": {"guest": 2.47, "atom_that_it_replaces": 1.95, "nearest_neighbours": [{"element": "O", "count": 4, "mean_charge": -1.31, "in_the_perfect_crystal": -1.33}]}}}, "second_code": {"method": "Our DFT code repeated the stable states in r²SCAN as single points on VASP's structures and spins, with its own PAW files and its own energies of the elements. It then searched each for a lower electronic state, with the spin free and the atoms held. The structures, the band edges, any change in a larger supercell and any hydrogen-like estimate are taken from the first calculation, so those aren't checked.", "formation_energy_from_the_elements_in_mid_gap": {"VASP_eV": 0.18, "dft_eV": 0.1, "difference_as_percent": -40.9}, "search_by_charge": {"+1": "It found no state more than 0.05 eV lower."}}}, "HSE06": {"method": {"name": "HSE06 supercell at one k-point, with the atoms relaxed from where r²SCAN left them after a search in PBEsol, and corrected for its size, with r²SCAN's changes of energy in a larger supercell of 160 atoms", "program": "Our DFT code, after the semilocal runs in VASP 6.6.1, with our own scripts for the search, the relaxations and the size correction", "known_error": "As it's run here, 19 levels of single donors were 0.10 eV from measured ones on average, or 32% of their mean depth. It gave no value for 1 more, which may be the harder ones. The tests of the method as it's run here weren't blind: the calculation, and our rules for which values count, were refined after results on those cases had been seen, though nothing was fitted to them. With an earlier build of VASP, no larger supercell and the atoms held, a blind test missed our pass mark on 20 donors, whose depths were 0.13 eV from measured ones on average (59% of the mean depth)."}, "values": {"host_band_gap_eV": 4.21, "stable_charges": [1, 0], "transition_levels": [{"charges": "+1/0", "rests_on": "a hydrogen-like model with r²SCAN's band mass", "above_valence_band_eV": 4.17, "below_conduction_band_eV": 0.03, "kind": "shallow donor"}]}}, "DD-RSH-CAM": {"method": {"name": "DD-RSH-CAM supercell at one k-point, with the atoms relaxed from where r²SCAN left them after a search in PBEsol, and corrected for its size, with r²SCAN's changes of energy in a larger supercell of 160 atoms", "program": "Our DFT code, after the semilocal runs in VASP 6.6.1, with our own scripts for the search, the relaxations and the size correction", "known_error": "As it's run here, 20 levels of single donors were 0.15 eV from measured ones on average, or 50% of their mean depth, and mostly too deep. The tests of the method as it's run here weren't blind: the calculation, and our rules for which values count, were refined after results on those cases had been seen, though nothing was fitted to them. With an earlier build of VASP, no larger supercell and the atoms held, a blind test missed our pass mark on 17 donors, whose depths were 0.19 eV from measured ones on average (79% of the mean depth)."}, "values": {"host_band_gap_eV": 5.72, "stable_charges": [1, 0], "transition_levels": [{"charges": "+1/0", "rests_on": "a hydrogen-like model with r²SCAN's band mass", "above_valence_band_eV": 5.69, "below_conduction_band_eV": 0.03, "kind": "shallow donor"}]}}}, "agreement": "The functionals r²SCAN, HSE06 and DD-RSH-CAM agree that this defect can turn positive (a donor level), and that it is stable at a charge of +1 and 0. A level counts here however deep it is, and needn't dope the crystal. The one level that can be compared is (+1/0): r²SCAN, HSE06 and DD-RSH-CAM make it shallow by the same hydrogen-like model, and differ by under 1% of the gap. These results aren't independent: the hybrids start from r²SCAN's structures and spins, or from each other's, and try no other charge, and r²SCAN takes HSE06's band edges.", "formation_energy_from_the_elements_in_mid_gap": {"about": "The guest comes from its element at 0 K, and any atom that it replaces returns to its own, so no compound limits their chemical potentials. The Fermi level is in the middle of HSE06's gap, and each method has its own lowest charge there. The elements have r²SCAN's structures and magnetic orders in each method, but for weak moments and moves worth under 0.05 eV, and any change that r²SCAN found in a larger supercell is added in each. Unless it's noted otherwise, the r²SCAN and rev-vdW-DF2 values are VASP's, shifted by our DFT code's difference from it on single points in r²SCAN. The HSE06 value comes from the same code and supercells as its levels, with no dispersion forces. The rev-vdW-DF2 value comes from single points in VASP on r²SCAN's structures and spins, at each charge within 0.5 eV of the lowest in r²SCAN. HSE06's and rev-vdW-DF2's formation energies haven't been checked against measurements.", "r²SCAN": {"program": "VASP, shifted towards our DFT code", "charge": 1, "energy_eV": 0.1}, "HSE06": {"program": "our DFT code", "charge": 1, "energy_eV": -0.01, "by_charge_with_fermi_level_at_valence_band_top_eV": {"+1": -2.11}}, "rev-vdW-DF2": {"program": "VASP, shifted towards our DFT code", "charge": 1, "energy_eV": 0.12}, "agreement": {"on_the_sign": "too near zero to tell", "spread_eV": 0.13}}, "explaining_quantities": {"about": "These are for the first supercell, and the charges that came out stable, except those whose energy is only an estimate. Each functional relaxes from the last one's structure, and stops once it's predicted to gain under 8 meV more (16 in r²SCAN, after its first step), so distances may be a few hundredths of an Å off its own minimum, or still the last one's. One k-point can split bonds that should be equal, by as much as 6% for a soft centre in a narrow gap, and so a splitting of that size doesn't show a real distortion. A guest's move off its site may be false too. Orbitals are Kohn–Sham ones at the supercell's one k-point, which misses the band edges, and count from that functional's own valence-band top with no correction for the cell's charge, so they aren't transition levels. The nearest atoms needn't all be bonded.", "host_band_edges_on_r²SCAN's_structure_with_the_mean_potentials_aligned": {"r²SCAN": {"valence_band_top_eV": 0.0, "conduction_band_bottom_eV": 3.0}, "HSE06": {"valence_band_top_eV": -0.86, "conduction_band_bottom_eV": 3.34}}, "host_static_permittivity_in_r²SCAN_principal_values": [10.1, 10.5, 12.4], "r²SCAN": {"moments_and_shares": "within VASP's atomic spheres", "nearest_atoms_of_the_replaced_atom_Å": {"O": [1.84, 1.84, 1.84, 1.87]}, "by_charge": {"+1": {"no_atom_moved_in_this_functional": true, "nearest_atoms_Å": {"O": [1.77, 1.77, 1.77, 1.79]}, "guest_off_its_site_Å": 0.0, "largest_move_of_a_host_atom_Å": 0.08, "the_cell's_moment_μB": 0, "highest_filled_orbital": {"eV": -0.06, "percent_on_the_guest": 0}, "lowest_empty_orbital": {"eV": 3.72, "percent_on_the_guest": 3}}}}, "HSE06": {"moments_and_shares": "Hirshfeld's and Voronoi's, in our DFT code", "nearest_atoms_of_the_replaced_atom_Å": {"O": [1.83, 1.84, 1.84, 1.87]}, "by_charge": {"+1": {"nearest_atoms_Å": {"O": [1.75, 1.76, 1.76, 1.77]}, "guest_off_its_site_Å": 0.01, "largest_move_of_a_host_atom_Å": 0.1, "the_cell's_moment_μB": 0, "highest_filled_orbital": {"eV": -0.06, "percent_on_the_guest": 0}, "lowest_empty_orbital": {"eV": 4.97, "percent_on_the_guest": 2}}}}, "DD-RSH-CAM": {"moments_and_shares": "Hirshfeld's and Voronoi's, in our DFT code", "nearest_atoms_of_the_replaced_atom_Å": {"O": [1.83, 1.83, 1.83, 1.87]}, "by_charge": {"+1": {"nearest_atoms_Å": {"O": [1.74, 1.75, 1.75, 1.76]}, "guest_off_its_site_Å": 0.0, "largest_move_of_a_host_atom_Å": 0.11, "the_cell's_moment_μB": 0, "highest_filled_orbital": {"eV": -0.07, "percent_on_the_guest": 0}, "lowest_empty_orbital": {"eV": 6.53, "percent_on_the_guest": 2}}}}}, "structure": {"host": {"relaxed_in": "r²SCAN", "relaxed_by": "our DFT code", "cell": {"a": 12.256, "b": 3.04, "c": 5.809, "beta": 103.81}, "sites": [["Ga", "4i", 0.0905, 0, 0.2948], ["Ga", "4i", 0.3413, 0, 0.1856], ["O", "4i", 0.1642, 0, 0.6091], ["O", "4i", 0.1733, 0, 0.0635], ["O", "4i", 0.4963, 0, 0.7562]], "starting_structure": "a measured one from the Crystallography Open Database"}, "defect_in_r²SCAN": {"supercell_vectors_Å": [[7.517, 1.52, -5.638], [-6.128, 7.599, -0.002], [4.74, 7.599, 5.643]], "the_16_nearest_atoms_from_the_guest_by_charge_Å": {"+1": [["O", 0.45, -0.01, 1.71], ["O", -0.95, -1.47, -0.28], ["O", -0.95, 1.47, -0.28], ["O", 1.29, -0.01, -1.25], ["Ga", 0.03, 3.05, 0.01], ["Ga", 0.02, -3.06, 0.0], ["O", 2.85, 1.51, 0.54], ["O", 2.86, -1.53, 0.55], ["O", -3.24, 0.0, 0.55], ["Ga", 3.25, -0.01, -0.6], ["Ga", 0.11, 1.54, 2.95], ["Ga", 0.1, -1.55, 2.95], ["Ga", -2.93, 1.51, -0.62], ["Ga", -2.93, -1.52, -0.62], ["O", -2.73, 0.0, -2.01], ["O", -0.41, 1.51, -3.02]]}}}, "notes": {"on all the methods": ["Charges from +1 to −1 were calculated, in a supercell of 80 atoms whose images lie 9.5 Å apart. There, at one mean-value k-point, away from Γ, VASP relaxed 36 defect structures with PBEsol, and then, with r²SCAN, the best at each charge that the defect held. A relaxation stops, often at its first step in the second functional, once it is predicted to gain under 4 meV more in the first or 8 meV in the second (16 after its first step), and that gain is counted. One that runs out of steps may have up to 50 meV left. The size correction (after Kumagai and Oba) uses a static permittivity of 10.1 to 12.5 by axis. Of the structures in PBEsol, 4 began from random distortions on the reported site, at a charge of +1. Where PBEsol left other forms near the best there, the lowest few were relaxed in r²SCAN too. Last, two in PBEsol began from the best structure of a nearby charge. That stage found no clearly lower state that is counted. Each of two sites of Ga had its own search through the charges. The numbers here are for the site Ga1, on which the defect costs least in r²SCAN, to within 0.05 eV, at a charge of +1.", "At a charge of −1 the extra electrons spread widely from each of the search's usual starting structures that settled in PBEsol, whose conduction band lies too low. So four distorted starting structures were relaxed again at a k-point where that band lies 1.19 eV higher. The lowest structure that kept those electrons localised was relaxed in r²SCAN at the usual k-point, and kept them there too.", "The levels on the other site are only for information, and are from r²SCAN's energies in the first supercell, counted from HSE06's valence-band top. On Ga2 it costs 0.05 eV more in mid-gap, and has (+1/0) shallow, about 0.03 eV from the conduction-band bottom by a hydrogen-like model.", "Only the nearest neighbours are listed, so longer bonds may be left out.", "An element's sites are numbered in the order in which the structure lists them.", "Every value leaves out spin–orbit coupling, which in r²SCAN hardly changes the host's gap.", "The host was relaxed with its symmetry kept. On a coarser k-mesh that both codes took, VASP's gap with the supercell's PAW files differs from our DFT code's in HSE06 by −0.022 eV (−0.5%), and in DD-RSH-CAM by −0.020 eV (−0.4%).", "DD-RSH-CAM's share of exact exchange comes from the electronic permittivity in r²SCAN, and wasn't made self-consistent. Fitted to the screening in the random-phase approximation on r²SCAN's bands, its inverse range is 1.48 Å⁻¹.", "The search can still miss a lower structure. In 91 settled defects of a random sample, twelve further random starting structures at each charge that they held lowered the least energy at some Fermi level by over 0.1 eV in 11, in r²SCAN's first supercell. The median of those falls was 0.4 eV (17% of the gap), and the largest 1.9 eV. Counting unstable charges too, 27 of 424 states fell by over 0.1 eV. This record's values include no such further random structures.", "To scale any error here, 0.1 eV is 2.4% of this crystal's gap in HSE06. The tests and other runs of ours that the methods' notes cite mostly used earlier builds of the programs."], "on r²SCAN": ["Aligned by the mean electrostatic potential, HSE06's valence-band top lies 0.86 eV below r²SCAN's, and its conduction-band bottom 0.34 eV above r²SCAN's, whose gap is 3.00 eV with the supercell's settings. Unless it is said below, a deep level stays put while those edges move, so its depth changes by that edge's shift.", "With r²SCAN, VASP also relaxed the states that are stable or nearly so in a larger supercell, of 160 atoms whose images lie 12.2 Å apart, and corrected them likewise. That changed their energies by 0.00 eV at +1. The results include those changes, while the structures are the first cell's. Any other charge takes the change of the nearest one that was repeated. Counting from the valence-band top, the first cell alone gave (+1/0) shallow, about 0.03 eV from the conduction-band bottom by a hydrogen-like model.", "The level (+1/0) is shallow: no deeper state of its electron was found by a search that began in PBEsol, and a hydrogen-like model with a calculated band mass of 0.26 free-electron masses binds it by roughly 0.03 eV.", "At a charge of +1, it has 4 O at 1.78 Å, where Ga had 4 O at 1.83 to 1.87 Å.", "With the Fermi level at the valence-band top, the formation energy is 6.18 eV at a charge of −1. By these runs that charge is never stable, and in a larger cell the defect may not keep it.", "O₂ is taken as no richer than at 1000 K and 1 bar, and all else is at 0 K. With the Fermi level less than 3.12 eV above the valence-band top its energy is below zero, so it would form until it had pushed the Fermi level back.", "HSE06 often makes so wide a gap too narrow, by a few tenths of an eV or, in the widest, by over 2 eV, so levels may lie further from one edge or both than is given, and one just inside the true gap may be missed. The edges' error also passes into the formation energies of charged states, and of those with a shallow or localised carrier.", "The chemical potentials rest on energies at 0 K in r²SCAN, by our DFT code, of the elements, the host and any competing phases, each relaxed within its symmetry and searched for lower magnetic states in small cells. Those phases were picked from lists of known and predicted crystals by earlier calculations and learned potentials' estimates, so one may have been missed. Unmeasured cells that seem to be only the host with a little of the guest weren't counted."], "on HSE06": ["Our DFT code then relaxed the perfect cell and three of the defect's structures in HSE06, on the same lattice. The perfect cell's atoms moved by up to 0.02 Å, which gained 0.03 eV, and the defect's structures were given the same moves beforehand. The valence-band top and the gap of 4.21 eV are HSE06's by our DFT code for the crystal's own cell, whose atoms were relaxed likewise, but on a k-mesh and with its symmetry kept. That widened the gap by 0.01 eV.", "At each structure's end our DFT code searched for a lower electronic state, with the net spin free. The atoms were held in that search, so it can miss a state that is lower only once they have moved. For the states that count it found none more than 0.03 eV lower.", "With r²SCAN, VASP also relaxed the states that are stable or nearly so in a larger supercell, of 160 atoms whose images lie 12.2 Å apart, and corrected them likewise. That changed their energies by 0.00 eV at +1. HSE06 wasn't run in that cell, and its energies at those charges are given the same changes. Any other charge takes the change of the nearest one that was repeated.", "As the Fermi level rises through the gap, the defect's charge goes from +1 to 0. (+1/0) is shallow: no deeper state of its electron was found, and a hydrogen-like model with a calculated band mass of 0.26 free-electron masses binds it by roughly 0.03 eV. No negative state was found to be stable in the gap.", "Counting from the valence-band top, the study from r²SCAN's energies, in HSE06's gap of 4.20 eV on r²SCAN's structure, has (+1/0) shallow, about 0.03 eV from the conduction-band bottom by a hydrogen-like model.", "At a charge of +1, it has 4 O at 1.76 Å, where Ga had 4 O at 1.83 to 1.86 Å.", "In HSE06 some of the charge is in a band at a charge of 0, so that state is left out.", "The defect's own relaxation in HSE06 gained 0.03 eV at +1 and 0.06 eV at −1.", "These further numbers aren't settled. A state at a charge of 0 isn't counted, since some of the charge is in a band. If it is counted, then by HSE06's own states, at +1, 0 and −1, (+1/0) lies 0.48 eV inside the conduction band. The energy of so spread an electron depends on the cell. At its one k-point, the perfect crystal's lowest empty level lies 0.87 eV above the conduction-band bottom, and the electron gains up to 0.16 eV by exchange with itself.", "A shallow level's depth isn't the hybrid's own, since the model takes the mass and permittivity that the study in r²SCAN used. HSE06 often makes so wide a gap too narrow, by a few tenths of an eV or, in the widest, by over 2 eV, so levels may lie further from one edge or both than is given, and one just inside the true gap may be missed."], "on DD-RSH-CAM": ["Our DFT code then relaxed the perfect cell and three of the defect's structures in DD-RSH-CAM, on the same lattice. The perfect cell's atoms moved by up to 0.06 Å, which gained 0.18 eV, and the defect's structures were given the same moves beforehand. The valence-band top and the gap of 5.72 eV are DD-RSH-CAM's by our DFT code for the crystal's own cell, whose atoms were relaxed likewise, but on a k-mesh and with its symmetry kept. That widened the gap by 0.04 eV. DD-RSH-CAM's share of exact exchange falls from 100% at short range to 26% at long range, which is the inverse of the crystal's electronic permittivity, and is half way between at 0.3 Å.", "At each structure's end our DFT code searched for a lower electronic state, with the net spin free. The atoms were held in that search, so it can miss a state that is lower only once they have moved. For the states that count it found none more than 0.03 eV lower.", "With r²SCAN, VASP also relaxed the states that are stable or nearly so in a larger supercell, of 160 atoms whose images lie 12.2 Å apart, and corrected them likewise. That changed their energies by 0.00 eV at +1. DD-RSH-CAM wasn't run in that cell, and its energies at those charges are given the same changes. Any other charge takes the change of the nearest one that was repeated.", "As the Fermi level rises through the gap, the defect's charge goes from +1 to 0. (+1/0) is shallow: no deeper state of its electron was found, and a hydrogen-like model with a calculated band mass of 0.26 free-electron masses binds it by roughly 0.03 eV. No negative state was found to be stable in the gap (though the crossing (+1/−1) lies only 0.28 eV inside the conduction band).", "Counting from the valence-band top, the study from r²SCAN's energies, in HSE06's gap of 4.2 eV, has (+1/0) shallow, about 0.03 eV from the conduction-band bottom by a hydrogen-like model.", "At a charge of +1, it has 4 O at 1.75 Å, where Ga had 4 O at 1.83 to 1.87 Å.", "At a charge of −1 it can rearrange, but the best such structure that was found misses being stable by 0.60 eV where it comes nearest: it has 3 O at 1.86 to 1.94 Å, where Ga had 4 O at 1.83 to 1.87 Å (of which 1 O is now 2.30 Å away).", "In DD-RSH-CAM some of the charge is in a band at a charge of 0, so that state is left out.", "The defect's own relaxation in DD-RSH-CAM gained 0.04 eV at +1 and 0.20 eV at −1.", "These further numbers aren't settled. A state at a charge of 0 isn't counted, since some of the charge is in a band. If it is counted, then by DD-RSH-CAM's own states, at +1, 0 and −1, (+1/0) lies 0.16 eV inside the conduction band. The energy of so spread an electron depends on the cell. At its one k-point, the perfect crystal's lowest empty level lies 0.91 eV above the conduction-band bottom, and the electron gains up to 0.50 eV by exchange with itself.", "A shallow level's depth isn't the hybrid's own, since the model takes the mass and permittivity that the study in r²SCAN used. In our tests on oxides of Zn, Cd or main-group metals, DD-RSH-CAM's gap was usually wider than the measured one, in nine of them by 0.7 eV on average. So this gap may be too wide, and levels may lie nearer one edge or both than is given."]}, "run_times": ["HSE06 single point, with a search for lower states, in our DFT code (80 atoms): 228 s on 8 vCPUs (AMD EPYC).", "HSE06 relaxation, with a search for lower states, in our DFT code (80 atoms): 163 s on 8 vCPUs (AMD EPYC).", "HSE06 band edges of the host in our DFT code (10 atoms): 18 s on 16 vCPUs (AMD EPYC).", "HSE06 relaxation of the host's own cell in our DFT code (10 atoms): 97 s on 8 vCPUs (Intel Xeon).", "HSE06 band edges of the host in our DFT code (10 atoms): 29 s on 8 vCPUs (AMD EPYC).", "HSE06 relaxation, with a search for lower states, in our DFT code (80 atoms): 17 s on one H200.", "HSE06 relaxation, with a search for lower states, in our DFT code, 2 runs (80 atoms): 18 to 20 s each on one H100.", "DD-RSH-CAM single point, with a search for lower states, in our DFT code (80 atoms): 378 s on 8 vCPUs (AMD EPYC).", "DD-RSH-CAM relaxation, with a search for lower states, in our DFT code (80 atoms): 300 s on 8 vCPUs (AMD EPYC).", "DD-RSH-CAM band edges of the host in our DFT code (10 atoms): 24 s on 16 vCPUs (AMD EPYC).", "DD-RSH-CAM relaxation of the host's own cell in our DFT code (10 atoms): 240 s on 8 vCPUs (Intel Xeon).", "DD-RSH-CAM band edges of the host in our DFT code (10 atoms): 210 s on 8 vCPUs (Intel Xeon).", "DD-RSH-CAM relaxation, with a search for lower states, in our DFT code, 3 runs (80 atoms): 23 to 34 s each on one H100.", "HSE06 single point of a reference in our DFT code, 2 runs (2 to 4 atoms): 20 to 37 s each on 8 vCPUs (AMD EPYC).", "r²SCAN single point, with a search for lower states, in our DFT code, 2 runs (80 atoms): 32 to 55 s each on 8 vCPUs (AMD EPYC).", "r²SCAN single point of a reference in our DFT code, 2 runs (2 to 4 atoms): 4 s each on 8 vCPUs (AMD EPYC)."]}